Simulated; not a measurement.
{"material": "A free film of polar orthorhombic (Pca2₁) ZrO2 with (100) faces, 6 layers of cations thick, in a 1×2 cell, at its crystal's own lattice, bare, doped with 1 × (2 Nd for Zr and 1 O vacancy) in the cell", "series": ["A free film of polar orthorhombic (Pca2₁) ZrO2 with (100) faces, 6 layers of cations thick, in a 1×2 cell, at its crystal's own lattice, bare, doped with 1 × (a dopant's neutral group) in the cell. What changes is the dopant.", "A free film of ZrO2, 6 layers of cations thick, with 4 in each, at its crystal's own lattice, doped with 1 × (2 Nd for Zr and 1 O vacancy) in the cell. What changes is the phase and its face.", "A free film of a compound in the phase polar orthorhombic (Pca2₁) with (100) faces, 6 layers of cations thick, in a 1×2 cell, at its crystal's own lattice, bare, doped with 1 × (2 Nd for the host's cation and 1 O vacancy) in the cell. What changes is the compound."], "method": "Plane-wave PAW DFT in VASP 6.6.1, with static nuclei and a 600 eV cutoff, on a neutral periodic film of Zr22Nd2O47 with 14 Å of vacuum and a dipole correction. It was cut from the crystal's r²SCAN+rVV10 structure (indexed on a cell of 5.273, 5.062 and 5.085 Å at 90.0°, 90.0° and 90.0°), with a face of 5.062 × 10.169 Å at 90.0°. The 4f shell of Nd is held in the core. Energies are on a 2×1 k-mesh that is shifted off Γ. Levels are on a 2×1 one with Γ, which can miss a band's edge, and so are HSE06's energies, as differences from r²SCAN+rVV10's. One-shot HSE06 is HSE06's energy and levels on r²SCAN+rVV10's orbitals, without self-consistency. There is no vibrational energy, substrate or electrode. The cell has 24 cation sites, 4 in each layer, so the dopants aren't dilute. At each depth the learned potential PET-MAD, with an electrostatic term of ours, searched their sites and surroundings, from the undoped film's r²SCAN+rVV10 structure. The dopants stay in the named layers of cations, or for an anion beside them, and anything that only balances their charge may lie about a layer further. The middle is only 2 layers under a face's, so it isn't the bulk. It is both central layers, which dopants may share, so the sign of the vacuum's step there can depend on which the search took. r²SCAN+rVV10 relaxed the lowest few, with every atom free and steps from PET-MAD, and the other functionals' values are single points on the lowest that keeps the phase, or failing that the lowest. For the solution energy the undoped film takes up 2 cations of hexagonal Nd2O3 and gives off 2 cations of monoclinic ZrO2. By our own mark, a doped film keeps its phase if the bonds of the half of its cations that lie furthest from the dopants are, as vectors, within 0.16 Å of the undoped film's on average.", "known_errors": ["r²SCAN+rVV10's segregation energies, against 4 estimated from annealed surfaces (Y in ZrO2 and Al2O3, Ca in MgO and Mg in Al2O3): 143% off on average (our mark is 50%), and 3 are too large in size; 4 of 4 have the right sign. This missed our marks. Their trends across dopants, and the solution energies, are unchecked.", "The crystals' ionisation energies in HSE06, one-shot or self-consistent, against 9 from photoemission on oxides and GaN: 7% off on average (our mark is 10%), and 3 are too large in size; the changes between them are 71% off (mark 50%), and 24 of 27 go the right way. This missed our marks.", "A search with twice the effort, from another seed, found a lower form, by over 0.05 eV a cell, in 3 of 35 of the dopants' depths that keep their phase. The largest gain was 1.05 eV a cell, or 70% of their mean solution energy.", "In PBEsol, Quantum ESPRESSO's energies for each area differ from VASP's by 1.1% on average, in 82 of our bare films.", "On average over the 319 of our bare ZrO2 films that had both, one-shot HSE06 differs from self-consistent HSE06 by 0.2% in the energy for each area, +0.05 eV (+0.6%) in the ionisation energy and +0.12 eV (+2.4%) in the gap.", "A dopant's own empty level may be further off. One-shot gaps are wider than self-consistent ones by 10% in TiO2, 32% in CeO2, and within 5% of them in our other compounds that had both.", "A doped film often has several nearly tied forms, and which is lowest can change the vacuum's step by 1 eV, or as much as its whole size."], "doubts": ["Some of these results are doubtful; see the notes after them."], "thickness_at_the_crystal's_density_nm": 1.58, "segregation_energy_eV_per_Nd": {"about": "The film's energy with the dopants there, over that with them in its middle.", "in the top layer": {"r²SCAN+rVV10": -0.845, "r²SCAN": -0.819, "PBEsol": -0.74, "LDA": -0.79, "one-shot HSE06": -0.786, "methods_agree_on_the_sign": "yes"}, "in the second layer": {"r²SCAN+rVV10": -0.631, "r²SCAN": -0.643, "PBEsol": -0.687, "LDA": -0.706, "one-shot HSE06": -0.737, "methods_agree_on_the_sign": "yes"}}, "about_the_edges": "Against the vacuum beside each face. The film's own edges are its last filled and first empty levels, wherever in the film they lie.", "the_undoped_film's_own_edges_eV": {"r²SCAN+rVV10": {"top": {"ionisation_energy": 7.57, "electron_affinity": 3.57}, "bottom": {"ionisation_energy": 7.57, "electron_affinity": 3.57}, "gap": 4.01}, "one-shot HSE06": {"top": {"ionisation_energy": 8.34, "electron_affinity": 3.12}, "bottom": {"ionisation_energy": 8.34, "electron_affinity": 3.12}, "gap": 5.21}}, "about_the_sites": "Coordinations are Hoppe's effective ones, with their weighted bond lengths, and charges are Bader's. A vacancy's place is the undoped film's O site that is left over when the others are paired with the doped film's anions. Those often move so that two or more sites share the vacancy, and another of them, a few Å away, could then as well have been given.", "with_the_dopants": {"in the top layer": {"search": "PET-MAD relaxed 857 starts, of which 228 left the phase, and r²SCAN+rVV10 relaxed 4. Of PET-MAD's starts, 11 came from the forms that like dopants or hosts take. The others ended -0.32 (out of the phase), +0.00 and +0.14 eV from this one.", "r²SCAN+rVV10_change_in_the_bonds_far_from_them_A": 0.04, "that_change_in_each_layer_from_the_top_A": [0.97, 0.4, 0.16, 0.06, 0.04, 0.03], "solution_energy_eV_per_Nd": {"r²SCAN+rVV10": -0.123, "r²SCAN": -0.108, "PBEsol": -0.166, "LDA": -0.255, "one-shot HSE06": -0.139, "methods_agree_on_the_sign": "yes"}, "change_from_the_undoped_film_in_the_top's_vacuum_over_the_bottom's_eV": {"r²SCAN+rVV10": -1.56, "r²SCAN": -1.58, "PBEsol": -1.5, "LDA": -1.5}, "the_film's_own_edges_eV": {"r²SCAN+rVV10": {"top": {"ionisation_energy": 6.03, "electron_affinity": 2.05}, "bottom": {"ionisation_energy": 7.59, "electron_affinity": 3.61}, "gap": 3.98}, "one-shot HSE06": {"top": {"ionisation_energy": 6.8, "electron_affinity": 1.94}, "bottom": {"ionisation_energy": 8.35, "electron_affinity": 3.49}, "gap": 4.86}}, "r²SCAN+rVV10_sites": [{"what": "Nd", "depth_under_the_top_layer_A": 0.05, "coordination": 5.6, "bond_A": 2.372, "bader_charge_e": 2.16}, {"what": "Nd", "depth_under_the_top_layer_A": -0.5, "distances_to_those_before_A": [4.37], "coordination": 4.6, "bond_A": 2.322, "bader_charge_e": 2.14}, {"what": "O vacancy", "depth_under_the_top_layer_A": -0.95, "distances_to_those_before_A": [2.11, 2.76]}]}, "in the second layer": {"search": "PET-MAD relaxed 809 starts, of which 109 left the phase, and r²SCAN+rVV10 relaxed 4. Of PET-MAD's starts, 13 came from the forms that like dopants or hosts take. The others ended +1.13, +1.14 and +1.23 eV from this one.", "r²SCAN+rVV10_change_in_the_bonds_far_from_them_A": 0.02, "that_change_in_each_layer_from_the_top_A": [0.99, 0.55, 0.12, 0.04, 0.02, 0.01], "solution_energy_eV_per_Nd": {"r²SCAN+rVV10": 0.091, "r²SCAN": 0.068, "PBEsol": -0.113, "LDA": -0.17, "one-shot HSE06": -0.09, "methods_agree_on_the_sign": "no"}, "change_from_the_undoped_film_in_the_top's_vacuum_over_the_bottom's_eV": {"r²SCAN+rVV10": -0.06, "r²SCAN": -0.05, "PBEsol": -0.05, "LDA": -0.04}, "the_film's_own_edges_eV": {"r²SCAN+rVV10": {"top": {"ionisation_energy": 7.53, "electron_affinity": 3.52}, "bottom": {"ionisation_energy": 7.58, "electron_affinity": 3.57}, "gap": 4.01}, "one-shot HSE06": {"top": {"ionisation_energy": 8.3, "electron_affinity": 3.07}, "bottom": {"ionisation_energy": 8.35, "electron_affinity": 3.12}, "gap": 5.22}}, "r²SCAN+rVV10_sites": [{"what": "Nd", "depth_under_the_top_layer_A": 2.47, "coordination": 6.7, "bond_A": 2.38, "bader_charge_e": 2.2}, {"what": "Nd", "depth_under_the_top_layer_A": 2.6, "distances_to_those_before_A": [4.75], "coordination": 5.9, "bond_A": 2.364, "bader_charge_e": 2.15}, {"what": "O vacancy", "depth_under_the_top_layer_A": 1.14, "distances_to_those_before_A": [4.22, 2.36]}]}, "in the middle": {"search": "PET-MAD relaxed 851 starts, of which 464 left the phase, and r²SCAN+rVV10 relaxed 4. Of PET-MAD's starts, 14 came from the forms that like dopants or hosts take. The others ended -0.33 (out of the phase), +0.00 and +0.04 eV from this one.", "r²SCAN+rVV10_change_in_the_bonds_far_from_them_A": 0.1, "that_change_in_each_layer_from_the_top_A": [0.21, 0.51, 0.52, 0.16, 0.06, 0.03], "solution_energy_eV_per_Nd": {"r²SCAN+rVV10": 0.722, "r²SCAN": 0.711, "PBEsol": 0.574, "LDA": 0.536, "one-shot HSE06": 0.647, "methods_agree_on_the_sign": "yes"}, "change_from_the_undoped_film_in_the_top's_vacuum_over_the_bottom's_eV": {"r²SCAN+rVV10": -0.42, "r²SCAN": -0.41, "PBEsol": -0.38, "LDA": -0.38}, "the_film's_own_edges_eV": {"r²SCAN+rVV10": {"top": {"ionisation_energy": 7.15, "electron_affinity": 3.57}, "bottom": {"ionisation_energy": 7.57, "electron_affinity": 3.99}, "gap": 3.59}, "one-shot HSE06": {"top": {"ionisation_energy": 7.92, "electron_affinity": 3.13}, "bottom": {"ionisation_energy": 8.34, "electron_affinity": 3.55}, "gap": 4.79}}, "r²SCAN+rVV10_sites": [{"what": "Nd", "depth_under_the_top_layer_A": 5.39, "coordination": 7.3, "bond_A": 2.386, "bader_charge_e": 2.16}, {"what": "Nd", "depth_under_the_top_layer_A": 5.48, "distances_to_those_before_A": [5.08], "coordination": 7.2, "bond_A": 2.399, "bader_charge_e": 2.15}, {"what": "O vacancy", "depth_under_the_top_layer_A": 4.63, "distances_to_those_before_A": [4.56, 2.0]}]}}, "r²SCAN+rVV10_structure_with_the_dopants_in_the_top_layer": {"cell_A": [[5.062, 0.0, 0.0], [0.0, 10.169, 0.0], [0.0, 0.0, 29.7]], "fractional_positions": {"O": "0.8054 0.7926 0.7638; 0.3202 0.2843 0.7498; 0.3326 0.9610 0.7415; 0.8531 0.1101 0.7227; 0.9463 0.5622 0.7070; 0.4874 0.7685 0.6811; 0.9853 0.8186 0.6721; 0.4998 0.5004 0.6672; 0.4915 0.2540 0.6669; 0.9982 0.2779 0.6618; 0.5151 0.0141 0.6610; 0.0690 0.0397 0.6108; 0.0429 0.5506 0.6099; 0.5530 0.7416 0.5930; 0.5005 0.2487 0.5832; 0.5252 0.9951 0.5765; 0.4872 0.4882 0.5732; 0.0039 0.2748 0.5712; 0.0631 0.7975 0.5707; 0.9364 0.5328 0.5163; 0.9279 0.0331 0.5161; 0.4615 0.7352 0.5024; 0.4427 0.2352 0.4984; 0.4615 0.9841 0.4893; 0.4717 0.4836 0.4847; 0.9417 0.7787 0.4799; 0.9289 0.2802 0.4767; 0.0432 0.0264 0.4255; 0.0387 0.5255 0.4243; 0.5181 0.7337 0.4133; 0.5216 0.2327 0.4111; 0.5148 0.9820 0.3987; 0.5077 0.4818 0.3954; 0.0379 0.7729 0.3894; 0.0414 0.2726 0.3868; 0.9470 0.0150 0.3343; 0.9499 0.5133 0.3331; 0.4725 0.7303 0.3254; 0.4655 0.2303 0.3240; 0.4712 0.9792 0.3055; 0.4756 0.4782 0.3027; 0.9577 0.7565 0.2998; 0.9489 0.2587 0.2971; 0.9897 0.9892 0.2426; 0.9935 0.4921 0.2414; 0.4864 0.7297 0.2374; 0.4804 0.2249 0.2362", "Nd": "0.1969 0.7205 0.7385; 0.7339 0.3618 0.7199", "Zr": "0.7053 0.9217 0.7185; 0.2477 0.1406 0.7100; 0.7630 0.6392 0.6500; 0.2966 0.8718 0.6263; 0.7463 0.1484 0.6246; 0.2770 0.3839 0.6242; 0.2389 0.6237 0.5476; 0.2456 0.1145 0.5450; 0.7261 0.8594 0.5369; 0.7101 0.3644 0.5321; 0.7322 0.6121 0.4556; 0.7245 0.1092 0.4555; 0.2565 0.8582 0.4467; 0.2536 0.3570 0.4441; 0.2490 0.1073 0.3652; 0.2426 0.6092 0.3649; 0.7278 0.8560 0.3571; 0.7250 0.3552 0.3554; 0.7354 0.6088 0.2730; 0.7298 0.1084 0.2730; 0.2461 0.8535 0.2690; 0.2453 0.3527 0.2674"}}, "notes_on_the_results": {"doubts": ["The film with the dopants in the top layer is only metastable. Another, in which the bonds far from them change by 0.35 Å, lies 0.32 eV a cell lower in r²SCAN+rVV10. No barrier towards the lower film was calculated, so this one may only rest on a shoulder on the way there.", "PET-MAD hasn't shown that the film with the dopants in the second layer returns to its phase with the host's own atoms put back, so its values may include a lasting rearrangement of the host.", "The film with the dopants in the middle is only metastable. Another, in which the bonds far from them change by 0.31 Å, lies 0.33 eV a cell lower in r²SCAN+rVV10. No barrier towards the lower film was calculated, so this one may only rest on a shoulder on the way there.", "The undoped film may have such a lower form too, whether or not its own record has found one, so this doesn't show that the dopants cause it."]}, "run_times": ["a crystal's r²SCAN+rVV10 relaxation in VASP, with steps from PET-MAD, 10 runs (12 to 24 atoms): 274 to 1,537 s each on 16 vCPUs (AMD EPYC, Intel Xeon).", "a search of the faces with the learned potential PET-MAD, 4 runs (36 to 72 atoms): 157 to 364 s each on 16 vCPUs (AMD EPYC, Intel Xeon).", "a film's r²SCAN+rVV10 relaxation in VASP, with steps from PET-MAD, 17 runs (36 to 72 atoms): 562 to 2,261 s each on 16 vCPUs (AMD EPYC, Intel Xeon).", "a crystal's r²SCAN+rVV10 relaxation in VASP, with steps from PET-MAD, 3 runs (5 to 12 atoms): 235 to 446 s each on 8 vCPUs (AMD EPYC, Intel Xeon).", "a search of the dopants' sites with the learned potential PET-MAD, 12 runs (71 atoms): 348 to 836 s each on 32 vCPUs (AMD EPYC, Intel Xeon).", "a search of the dopants' sites with the learned potential PET-MAD, 8 runs (71 atoms): 28 to 243 s each on 8 vCPUs (AMD EPYC, Intel Xeon).", "a film's single points in VASP, in r²SCAN+rVV10, r²SCAN, PBEsol and the LDA, with Bader's charges by critic2, 4 runs (71 to 72 atoms): 1,364 to 1,863 s each on 16 vCPUs (AMD EPYC, Intel Xeon).", "a film's one-shot HSE06 single point in VASP, after one in r²SCAN+rVV10, 4 runs (71 to 72 atoms): 944 to 1,255 s each on 16 vCPUs (AMD EPYC, Intel Xeon).", "a crystal's single points in VASP, in r²SCAN+rVV10, r²SCAN, PBEsol and the LDA, with Bader's charges by critic2, 2 runs (5 to 24 atoms): 89 to 497 s each on 8 vCPUs (AMD EPYC).", "a crystal's one-shot HSE06 single point in VASP, after one in r²SCAN+rVV10 (24 atoms): 267 s on 16 vCPUs (AMD EPYC).", "a crystal's one-shot HSE06 single point in VASP, after one in r²SCAN+rVV10, 2 runs (5 to 12 atoms): 54 to 197 s each on 8 vCPUs (AMD EPYC).", "a crystal's single points in VASP, in r²SCAN+rVV10, r²SCAN, PBEsol and the LDA, with Bader's charges by critic2 (12 atoms): 179 s on 16 vCPUs (AMD EPYC)."]}